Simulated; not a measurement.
{"formula": "Y3Fe5O12", "space_group": "Ia-3d", "property": "dielectric response", "method": {"name": "r²SCAN+U (U = 2.5 eV on Fe) finite displacements for the vibrations and the Born charges, by forces and Berry phases, and HSE06 perturbation theory for the electronic permittivity, at 0 K, in its magnetic order", "program": "dft", "known_error": "In our tests of this method on magnetic insulators in which HSE06 gave a value, most of them with a U, the electronic permittivity was typically 5% from the measured one (12 crystals, whose mean errors reached 10%), and the static one typically 7% (15, many measured at room temperature, whose mean errors reached 21%)."}, "notes": ["Perturbation theory here doesn't take r²SCAN with spin, so the electronic permittivity is HSE06's, on the same structure.", "The indices and the reflectance, at normal incidence, hold well below the gap and above the vibrations, and the polarisability is by Clausius and Mossotti's relation.", "Tensors have x along a and y in the plane of a and b, and a Born tensor is that of the atom at its site's listed position, with a row for each direction of the field. An element's sites are numbered in the structure's order.", "The listed frequencies are harmonic, at Γ and transverse, with each degenerate set given once. Stability away from Γ wasn't calculated.", "The remaining notes are on the crystal's structure and ground state.", "In our tests on oxides, the gap in r²SCAN with a U missed measured ones by 0.5 eV on average, and was about as often too wide as too narrow.", "r²SCAN+U can choose the wrong magnetic order, or give one to a crystal that really has none."], "structure": {"cell": {"a": 12.393}, "sites": [["Y", "24c", 0.125, 0, 0.25], ["Fe", "16a", 0, 0, 0], ["Fe", "24d", 0.375, 0, 0.25], ["O", "96h", 0.0268, 0.0569, 0.6507]], "relaxed_in": "r²SCAN+U (U = 2.5 eV on Fe)", "starting_structure": "a measured one from the Crystallography Open Database"}, "values": {"static_permittivity": 15.9, "electronic_permittivity": 4.6, "ionic_permittivity": 11.3, "refractive_index": 2.15, "principal_refractive_indices": [2.145, 2.145, 2.145], "birefringence": 0.0, "reflectance_below_the_gap": 0.133, "electronic_polarisability_Å3_per_formula_unit": 31.0, "static_permittivity_tensor": [[15.9, 0, 0], [0, 15.9, 0], [0, 0, 15.9]], "electronic_permittivity_tensor": [[4.6, 0, 0], [0, 4.6, 0], [0, 0, 4.6]], "born_charges_e": [{"site": "Y", "mean": 3.89, "tensor": [[4.05, 0, 0], [0, 3.8, 0.16], [0, 0.16, 3.8]]}, {"site": "Fe1", "mean": 3.99, "tensor": [[3.99, -0.11, 0.19], [0.19, 3.99, -0.11], [-0.11, 0.19, 3.99]]}, {"site": "Fe2", "mean": 2.86, "tensor": [[3.5, 0, 0], [0, 2.55, -0.19], [0, 0.19, 2.55]]}, {"site": "O", "mean": -2.35, "tensor": [[-2.24, 0.14, -0.45], [0.17, -2.02, 0.15], [-0.47, 0.16, -2.8]]}], "infrared_active_frequencies_cm-1": [98, 106, 140, 154, 209, 224, 257, 286, 295, 306, 323, 350, 376, 446, 564, 590, 651], "permittivity_that_each_adds": [0.07, 0.63, 1.06, 0.03, 0.16, 1.33, 0.34, 0.44, 0.24, 3.2, 1.53, 0.94, 0.01, 0.0, 0.5, 0.82, 0.04], "other_optical_frequencies_cm-1": [107, 125, 127, 127, 131, 133, 136, 142, 149, 157, 159, 167, 169, 175, 185, 187, 190, 221, 222, 224, 232, 233, 239, 243, 260, 261, 271, 272, 272, 274, 281, 285, 287, 289, 305, 308, 312, 314, 319, 320, 321, 335, 340, 354, 359, 364, 365, 376, 387, 390, 406, 412, 420, 433, 434, 440, 447, 455, 468, 494, 500, 505, 514, 567, 581, 586, 590, 604, 623, 636, 658, 671, 694, 704, 706, 709, 712, 723, 728, 732], "highest_polar_longitudinal_frequency_cm-1": 715}, "measured": ["The measured highest Raman-active phonon that isn't an LO mode is 739 cm⁻¹, by polarised Raman scattering, on a single crystal (Olsson et al., arXiv:2103.09038, 2021).", "The measured refractive index is 2.168, for light of 3.0 μm, by minimum deviation, on a single crystal (Johnson and Walton, British Journal of Applied Physics, 1965).", "A measured frequency includes anharmonicity, which a harmonic one leaves out, and a mode that the measurement doesn't see can lie higher.", "An index that is measured with visible or near-infrared light lies above its long-wavelength limit, and the more so the nearer the light is to the gap.", "Measured: electronic permittivity 5 (garnet, approximate value).", "Measured: highest zone-centre phonon 739 cm⁻¹ (single crystal, polarised Raman scattering).", "Measured: refractive index 2.22 (single crystal, at 1153 nm).", "Measured: static permittivity 16.3 (garnet, ceramic, at X-band).", "Measured: static permittivity 15 (garnet, microwave frequency).", "Measured: static permittivity 15 (garnet, ceramic)."], "ground_state": {"method": "r²SCAN+U", "program": "dft", "energy_above_hull_meV_per_atom": 0, "magnetic_order": "ferrimagnetic"}, "notes_on_the_results": {"notes": ["Of the 11.3 that the ions add to the mean permittivity, 3.20 comes from the vibration at 306 cm⁻¹ (kinetic energy 50% O, 33% Fe and 17% Y), 1.53 from that at 323 cm⁻¹ (76% O and 23% Fe) and 1.33 from that at 224 cm⁻¹ (36% O, 34% Fe and 29% Y). The lowest vibration that adds 0.1 or more is at 106 cm⁻¹ (69% Fe and 23% O), and adds 0.63. The polar vibrations' mean frequency, weighted by what each adds and taken over inverse squares, is 229 cm⁻¹.", "The lowest optical vibration's kinetic energy is 66% Y, 19% Fe and 14% O, and the highest one's 86% O and 13% Fe.", "The structure's symmetry forbids piezoelectricity.", "For comparison, the crystal was relaxed again and calculated wholly in PBEsol, with a U of 3.5 eV on Fe. Its volume there is 1.5% smaller. Its gap on the k-mesh is then 1.60 eV. That gives a mean electronic permittivity of 5.88 and a static one of 18.1, with the lowest vibration at 95 cm⁻¹. That relaxation, and any run in PBEsol with phonons or Berry phases, count in this record's times, but not in its values."]}, "run_times": {"this_property": ["r²SCAN+U finite-difference Γ-point phonons with their ground state (80 atoms, 3×3×3 k-mesh, spin-polarised): 33 min on 16 vCPUs (Intel Xeon).", "r²SCAN+U single point with Berry-phase polarisation, 12 runs (80 atoms, 3×3×3 k-mesh, spin-polarised): 45 s to 4.8 min each on 16 vCPUs, summing to 38 min.", "HSE06 single point (80 atoms, 2×2×2 k-mesh, spin-polarised): 4.5 min on 16 vCPUs (Intel Xeon).", "HSE06 DFPT permittivity and Born charges with their ground state (80 atoms, 2×2×2 k-mesh, further k-points of its own for the field's response, spin-polarised): 30 min on 32 vCPUs (Intel Xeon).", "PBEsol+U single point, 2 runs (80 atoms, spin-polarised): 29 s (3×3×3 k-mesh) and 76 s (4×4×4 k-mesh) on 16 vCPUs (Intel Xeon).", "PBEsol+U relaxation (80 atoms, 3×3×3 k-mesh, spin-polarised, 5 steps): 38 s on 16 vCPUs (Intel Xeon).", "PBEsol+U single point with band energies, 3 runs (80 atoms, 4×4×4 k-mesh, spin-polarised): from 36 s (bands at 2 k-points) to 76 s (bands at 8 k-points) on 16 vCPUs (Intel Xeon), summing to 3.0 min.", "PBEsol+U DFPT Γ-point phonons, permittivity and Born charges with their ground state (80 atoms, 3×3×3 k-mesh, further k-points of its own for the field's response, spin-polarised): 16 min on 16 vCPUs (AMD EPYC).", "Together these used 42 vCPU-hours."]}}